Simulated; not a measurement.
{"formula": "Na2AgTcF8", "space_group": "Cmmm", "property": "a calculation that gave no result", "of": {"calculation": "magnetocrystalline anisotropy", "settings": {"functional": "r2SCAN", "self-consistent": false}}, "method": {"name": "magnetocrystalline anisotropy, for the crystal as relaxed in r²SCAN", "program": "dft"}, "notes": ["The remaining notes are on the crystal's structure and ground state.", "r²SCAN can choose the wrong magnetic order, or give one to a crystal that really has none."], "caution": "The crystal's structure or ground state is in some doubt; see the notes after the results.", "structure": {"cell": {"a": 6.84, "b": 7.144, "c": 7.004}, "sites": [["Na", "4k", 0, 0, 0.2475], ["Ag", "2b", 0.5, 0, 0], ["Tc", "2c", 0.5, 0, 0.5], ["F", "4g", 0.2062, 0, 0], ["F", "4h", 0.2173, 0, 0.5], ["F", "8n", 0, 0.3188, 0.2952]], "relaxed_in": "r²SCAN", "starting_structure": "a calculated one from the Alexandria database"}, "ground_state": {"method": "r²SCAN", "program": "dft", "energy_above_hull_meV_per_atom": 21, "magnetic_order": "antiferromagnetic"}, "notes_on_the_results": {"notes": ["The anisotropy is not settled, since second variation couldn't be solved, and self-consistent runs alone aren't made for an order of so low a symmetry. The finest k-mesh has 48 points, with a smearing of 0.05 eV.", "The remaining notes are on the crystal's structure and ground state.", "Without a U, the gap in r²SCAN of a compound with moments on an open d shell can be several times too narrow."]}, "run_times": {"this_calculation": ["r²SCAN single point with force-theorem magnetic anisotropy, stopped by an error (24 atoms, 48 k-points, spin-polarised): 1.7 min on 16 vCPUs (Intel Xeon).", "r²SCAN single point (24 atoms, 48 k-points, spin-polarised): 40 s on 16 vCPUs (Intel Xeon).", "pymatgen, Ewald sums of magnetic dipoles: 1 s on 4 vCPUs (Intel Xeon).", "Together these used 38 vCPU-minutes."]}}